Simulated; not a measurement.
{"formula": "C8H6IN3", "space_group": "Pna2_1", "property": "Bader charges", "method": {"name": "r²SCAN+rVV10, with Bader's analysis of the density", "program": "our DFT code", "known_error": "In our tests on over 100 crystals, our DFT code's and VASP's mean charges of an element differed by 0.01 e in the median, and by about 0.3 e at most, in perchlorates, where our DFT code's match a calculation with all the electrons."}, "notes": ["Sites are numbered by element in the order of the structure's list, and are given only where an element's atoms differ by 0.05 e or more.", "A Bader charge is not an oxidation state: in a salt it's usually smaller, and in an alloy it also counts how the atoms share the space.", "Our own script averages the atoms' charges, and gives any maximum of the density on a bond between two like atoms of a non-metal or metalloid to those atoms.", "The values leave out spin–orbit coupling.", "The remaining notes are on the crystal's structure and ground state.", "In a crystal of molecules, the gap in r²SCAN+rVV10 was typically 35 to 45% narrower than by G₀W₀ in our tests."], "values": {"mean_charges_e": {"C": 0.13, "H": 0.08, "N": -0.59, "I": 0.25}, "charges_of_unlike_sites_e": {"C1": 0.52, "C2": 0.31, "C3": -0.04, "C4": -0.03, "C5": 0.31, "C6": 0.0, "C7": -0.03, "C8": 0.0, "H1": 0.13, "H2": 0.06, "H3": 0.05, "H4": 0.08, "H5": 0.08, "H6": 0.08, "N1": -0.69, "N2": -0.67, "N3": -0.41}, "mean_basin_volumes_Å3": {"C": 10.7, "H": 6.8, "N": 12.4, "I": 44.6}}, "structure": {"cell": {"a": 15.124, "b": 4.217, "c": 13.268}, "sites": [["C", "4a", 0.0158, 0.0836, 0], ["C", "4a", 0.0382, 0.1499, 0.1001], ["C", "4a", 0.1629, 0.4483, 0.4067], ["C", "4a", 0.1817, 0.4245, 0.509], ["C", "4a", 0.1962, 0.5834, 0.9713], ["C", "4a", 0.2139, 0.606, 0.8686], ["C", "4a", 0.2153, 0.2892, 0.3368], ["C", "4a", 0.2476, 0.7416, 0.0423], ["H", "4a", 0.0361, 0.0635, 0.4696], ["H", "4a", 0.1077, 0.5904, 0.3807], ["H", "4a", 0.1415, 0.549, 0.5639], ["H", "4a", 0.1731, 0.479, 0.8152], ["H", "4a", 0.2001, 0.3064, 0.2572], ["H", "4a", 0.2323, 0.7208, 0.1216], ["N", "4a", 0.0718, 0.2395, 0.9406], ["N", "4a", 0.1075, 0.3446, 0.1014], ["N", "4a", 0.1251, 0.391, 0.0042], ["I", "4a", 0.0205, 0.0145, 0.7305]], "relaxed_in": "r²SCAN+rVV10", "starting_structure": "a measured one from the Crystallography Open Database"}, "ground_state": {"method": "r²SCAN+rVV10", "program": "our DFT code", "energy_above_hull_meV_per_atom": 351, "magnetic_order": "none"}, "run_times": {"this_property": ["Our DFT code, r²SCAN+rVV10 single point with Bader charges (72 atoms, 60 k-points): 62 s on 16 vCPUs (Intel Xeon)."]}}